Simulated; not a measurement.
{"material": "Cmcm ZrSi₂(021) on Pnma PtSi(101)", "family": "joints between two conductors", "design": {"substrate": "PtSi", "film": "ZrSi2", "fit": 1}, "method": "One abrupt interface between two stoichiometric slabs in vacuum, at 0 K, with the film strained to the substrate. Indices are on the axes of each space group's standard setting. Each crystal was relaxed beforehand in r²SCAN+rVV10 in VASP. The learned potential PET-MAD ranked its faces and endings, and with D3 chose the arrangement, and but for magnetic metals and some other magnets set the film's thinning and inner displacements and each slab's far face, which DFT holds as they are. r²SCAN+rVV10 in our DFT code (PAW, 480 eV, dipole correction) relaxed up to 6 Å on each side of the interface, and the same atoms of each slab alone, for up to three pairs of endings. The values are those of the pair with the highest work of separation less the cost of its two cuts, which is the potential's less what the bare slabs gain in DFT.", "check_against_measurements": {"summary": "The works were compared with published values for 30 pairs. The 6 pairs of solid elements, whose values rest on estimated surface energies, were 0.27 J/m² off (root mean square), but the 24 of a metal on a carbide, nitride or boride, mostly measured as liquid drops and then raised by 28% (the median by which the solid metals' calculated surface energies exceed their liquids' measured surface tensions), were 1.3 J/m² too high on average, and their differences hardly beat predicting none (1.15 against 1.26 J/m²). The work functions of 41 faces, nearly all of elements, were 0.31 eV off, and 0.11 eV too low on average. Works between other compounds, and the distance, are unchecked. About a fifth of the library was added after this comparison: most of its magnets, ordered alloys and semimetals, every crystal of over 24 atoms, and those with Pr, Nd or a noble gas.", "properties": {"work of separation": {"bar": "missed, with an error in a change of 1.18 J/m², against a bar of 0.45 and 1.44 for predicting no change", "least_change_taken_as_resolved": "1.45 J/m²"}, "contact potential": {"bar": "missed, with an error in a change of 0.41 eV, against a bar of 0.30 and 0.82 for predicting no change", "least_change_taken_as_resolved": "0.45 eV"}}}, "warnings": ["Nothing tests how far the two crystals would react in time, or whether this interface could be grown. Other faces, endings or oxygen contents can give very different values."], "substrate": {"formula": "PtSi", "space_group": "Pnma", "lattice_lengths_A": [5.611, 3.606, 5.932], "face": "(101)", "cells_in_the_ending": 1, "outer_planes_before_relaxing": "Pt₂Si, Si at 0.9 Å, Si at 1.7 Å, Pt₂Si at 2.5 Å", "on_the_relaxed_bare_face": "each element's outermost atom lies at a depth of 0.0 Å for Si and 0.1 Å for Pt", "bare_work_function_eV": 5.13}, "film": {"formula": "ZrSi2", "space_group": "Cmcm", "lattice_lengths_A": [3.682, 14.811, 3.664], "face": "(021)", "cells_in_the_ending": 1, "outer_planes_before_relaxing": "Si, Si at 0.3 Å, Zr₂ at 1.2 Å, Si at 2.0 Å", "on_the_relaxed_bare_face": "each element's outermost atom lies at a depth of 0.0 Å for Si and 1.1 Å for Zr", "note": "The lattice lengths are the unstrained crystal's, and the bare levels the strained film's.", "bare_work_function_eV": 4.87}, "fit": "2 cells of ZrSi₂(021) on 2 of PtSi(101), with [100] along [010], in 58.9 Å² and 96 atoms; the film is strained by −1.2% and −2.1% in the plane and +1.1% along its normal", "values": {"work_of_separation_J_per_m2": 2.89, "shortest_distance_across_A": 2.4, "contact_potential_eV": -0.25}, "standard_errors": {}, "definitions": {"work_of_separation_J_per_m2": "The energy to part the interface into two relaxed slabs, with the film still strained.", "shortest_distance_across_A": "The shortest distance between an atom of the substrate and one of the film.", "contact_potential_eV": "The film's work function less the substrate's, on the bare faces that join."}, "search": ["the learned potential PET-MAD, with D3's dispersion, relaxed 32 placings, and has a work of separation of 2.98 J/m² for this one", "PtSi ends, before relaxing and in one cell of its face, in Pt₂Si, Si at 0.9 Å, Si at 1.7 Å, Pt₂Si at 2.5 Å", "ZrSi₂ ends, before relaxing and in one cell of its face, in Si, Si at 0.3 Å, Zr₂ at 1.2 Å, Si at 2.0 Å"], "other_endings": [], "bonding": "shortest distance across 2.40 Å (Si–Si, the film's atom first); contacts within 1.17 times their covalent radii and 0.7 Å of both atoms' shortest: Si–Si 6.8 per nm² at 2.40–2.57 Å, Si–Pt 10.2 per nm² at 2.43–2.55 Å, Zr–Pt 6.8 per nm² at 2.91–3.12 Å, Zr–Si 3.4 per nm² at 2.95–2.96 Å", "structure": {"cell_A": [[3.606, 0.0, 0.0], [0.0, 16.33, 0.0], [0.0, 0.0, 38.4]], "symbols": "Pt Pt Si Si Si Si Pt Pt Pt Pt Si Si Si Si Pt Pt Pt Pt Si Si Si Si Pt Pt Pt Pt Si Si Si Si Pt Pt Pt Pt Si Si Si Si Pt Pt Pt Pt Si Si Si Si Pt Pt Si Si Zr Zr Si Si Si Si Zr Zr Si Si Si Si Zr Zr Si Si Si Si Zr Zr Si Si Si Si Zr Zr Si Si Si Si Zr Zr Si Si Si Si Zr Zr Si Si Si Si Zr Zr Si Si", "substrate_atoms": 48, "positions_from_the_learned_potential_A": [[2.7, 4.35, 7.17], [0.9, 0.2, 7.2], [0.9, 5.94, 7.07], [0.9, 2.58, 7.73], [2.7, 0.48, 8.64], [2.71, 5.23, 9.31], [2.7, 2.79, 9.57], [0.91, 6.8, 9.6], [2.71, 0.4, 11.09], [0.9, 4.45, 11.15], [0.9, 2.04, 11.27], [0.9, 6.82, 11.97], [2.7, 4.74, 12.74], [2.8, 1.37, 13.37], [2.69, 7.1, 13.57], [1.08, 3.01, 13.61], [2.92, 4.69, 15.19], [0.82, 0.6, 15.1], [1.11, 6.33, 15.4], [1.17, 2.98, 16.03], [2.58, 0.89, 16.76], [3.23, 5.73, 17.53], [3.04, 3.16, 17.66], [1.49, 7.31, 17.62], [2.7, 12.52, 7.17], [0.9, 8.37, 7.2], [0.9, 14.11, 7.07], [0.9, 10.74, 7.73], [2.7, 8.65, 8.64], [2.71, 13.4, 9.31], [2.7, 10.95, 9.57], [0.91, 14.97, 9.6], [2.71, 8.56, 11.09], [0.9, 12.61, 11.15], [0.9, 10.2, 11.27], [0.9, 14.99, 11.97], [2.7, 12.91, 12.74], [2.64, 9.54, 13.37], [2.7, 15.26, 13.57], [0.78, 11.19, 13.61], [2.56, 12.86, 15.2], [0.92, 8.75, 15.11], [0.76, 14.5, 15.38], [0.69, 11.15, 16.04], [2.74, 9.12, 16.64], [2.38, 13.94, 17.52], [2.42, 11.33, 17.68], [0.55, 15.55, 17.59], [0.11, 5.83, 31.33], [0.12, 2.03, 30.87], [1.91, 7.59, 30.24], [1.91, 4.07, 30.09], [1.92, 1.36, 29.36], [0.11, 6.02, 28.99], [0.11, 3.84, 28.06], [1.92, 8.64, 27.64], [1.91, 5.96, 26.95], [1.92, 2.38, 26.69], [0.11, 7.85, 26.01], [0.11, 4.45, 25.67], [0.11, 2.27, 24.7], [1.92, 7.04, 24.36], [1.9, 4.35, 23.67], [0.1, 8.94, 23.4], [0.08, 6.26, 22.72], [0.09, 2.83, 22.38], [1.88, 8.84, 21.38], [1.86, 5.42, 21.06], [1.88, 2.68, 20.45], [0.01, 7.31, 20.1], [0.02, 4.59, 19.63], [0.15, 1.15, 19.01], [1.91, 14.0, 31.33], [1.92, 10.2, 30.87], [0.11, 15.76, 30.24], [0.11, 12.23, 30.09], [0.11, 9.52, 29.36], [1.91, 14.19, 28.99], [1.91, 12.0, 28.06], [0.12, 0.47, 27.64], [0.11, 14.12, 26.95], [0.11, 10.55, 26.69], [1.91, 16.02, 26.01], [1.92, 12.61, 25.67], [1.92, 10.44, 24.7], [0.12, 15.2, 24.36], [0.13, 12.51, 23.66], [1.92, 0.77, 23.4], [1.95, 14.43, 22.71], [1.94, 11.0, 22.37], [0.15, 0.67, 21.37], [0.18, 13.6, 21.05], [0.15, 10.84, 20.41], [2.02, 15.49, 20.07], [2.02, 12.79, 19.63], [1.88, 9.27, 19.01]], "relaxed_positions_A": [[2.7, 4.35, 7.17], [0.9, 0.2, 7.2], [0.9, 5.94, 7.07], [0.9, 2.58, 7.73], [2.7, 0.48, 8.64], [2.71, 5.23, 9.31], [2.7, 2.79, 9.57], [0.91, 6.8, 9.6], [2.71, 0.4, 11.09], [0.9, 4.45, 11.15], [0.9, 2.04, 11.27], [0.9, 6.82, 11.97], [2.7, 4.74, 12.74], [2.81, 1.39, 13.38], [2.69, 7.13, 13.56], [1.08, 3.03, 13.62], [2.94, 4.75, 15.17], [0.89, 0.61, 15.11], [1.12, 6.36, 15.39], [1.2, 3.04, 16.05], [2.67, 0.97, 16.68], [3.21, 5.77, 17.6], [3.07, 3.21, 17.66], [1.46, 7.35, 17.6], [2.7, 12.52, 7.17], [0.9, 8.37, 7.2], [0.9, 14.11, 7.07], [0.9, 10.74, 7.73], [2.7, 8.65, 8.64], [2.71, 13.4, 9.31], [2.7, 10.95, 9.57], [0.91, 14.97, 9.6], [2.71, 8.56, 11.09], [0.9, 12.61, 11.15], [0.9, 10.2, 11.27], [0.9, 14.99, 11.97], [2.7, 12.91, 12.74], [2.63, 9.56, 13.38], [2.71, 15.29, 13.57], [0.77, 11.2, 13.62], [2.51, 12.92, 15.18], [0.91, 8.77, 15.11], [0.72, 14.53, 15.39], [0.64, 11.21, 16.05], [2.73, 9.16, 16.64], [2.29, 13.95, 17.59], [2.38, 11.36, 17.67], [0.44, 15.54, 17.59], [0.06, 5.81, 31.38], [0.07, 2.01, 30.92], [1.87, 7.57, 30.29], [1.87, 4.05, 30.14], [1.87, 1.34, 29.41], [0.06, 6.0, 29.04], [0.06, 3.81, 28.1], [1.87, 8.61, 27.68], [1.87, 5.93, 27.0], [1.87, 2.36, 26.74], [0.06, 7.83, 26.06], [0.07, 4.42, 25.72], [0.06, 2.25, 24.75], [1.87, 7.02, 24.41], [1.84, 4.32, 23.7], [0.06, 8.92, 23.43], [0.03, 6.23, 22.75], [0.04, 2.79, 22.42], [1.84, 8.83, 21.39], [1.8, 5.41, 21.1], [1.84, 2.67, 20.46], [-0.03, 7.31, 20.1], [-0.05, 4.6, 19.66], [0.09, 1.15, 19.03], [1.87, 13.98, 31.38], [1.87, 10.18, 30.92], [0.06, 15.74, 30.29], [0.06, 12.21, 30.14], [0.06, 9.5, 29.41], [1.87, 14.17, 29.04], [1.87, 11.98, 28.1], [0.07, 0.45, 27.68], [0.06, 14.1, 27.0], [0.06, 10.53, 26.74], [1.87, 16.0, 26.06], [1.87, 12.59, 25.72], [1.87, 10.42, 24.75], [0.07, 15.18, 24.41], [0.09, 12.48, 23.7], [1.88, 0.75, 23.43], [1.9, 14.4, 22.75], [1.89, 10.96, 22.42], [0.09, 0.66, 21.39], [0.13, 13.58, 21.09], [0.09, 10.84, 20.45], [1.96, 15.48, 20.1], [1.97, 12.78, 19.66], [1.83, 9.29, 19.03]], "largest_force_eV_per_A": 0.02}, "run_times": ["structure search with the learned potential PET-MAD and D3 (96 atoms): 190 s on 16 vCPUs (AMD EPYC).", "r²SCAN+rVV10 relaxation of a slab in our DFT code, 3 runs (48 to 96 atoms): 47 to 283 s each on 16 vCPUs (AMD EPYC).", "r²SCAN+rVV10 single point of a slab in our DFT code, 3 runs (48 to 96 atoms): 24 to 102 s each on 16 vCPUs (AMD EPYC)."]}